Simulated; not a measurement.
{"formula": "YMg11Pd", "space_group": "C2/m", "property": "electric field gradients and quadrupole couplings", "method": {"name": "r²SCAN", "program": "our DFT code", "known_error": "In our tests on 74 crystals, 83 quadrupole couplings of various elements lay typically 10% from the measured ones, and within 25% four times in five, though small ones can be far off."}, "notes": ["The gradients are for atoms at rest. Vzz is the tensor's principal value of largest size. A coupling is the size of eQVzz/h, for the isotope's tabulated quadrupole moment Q (Stone, IAEA, INDC(NDS)-0833, 2021). A site's number counts its element's sites in the structure's order.", "The gradient at Pd is what is left of large parts that cancel. In our repeats of gradients over 0.3 × 10²¹ V/m² that passed our other checks, our DFT code's and VASP's sizes differed by over a quarter at 3 of 36 sites of Pd and 12 of 55 of Pt."], "caution": "Some of these results are doubtful; see the notes after them.", "values": {"sites": {"Y": {"Vzz_1e21_V_per_m2": -0.63, "asymmetry": 0.59}, "Mg1": {"Vzz_1e21_V_per_m2": -1.25, "asymmetry": 0.48, "Vzz_axis": "towards a neighbouring Pd", "isotope": "25Mg", "quadrupole_coupling_size_MHz": 6.0, "highest_NQR_line_MHz": 1.73}, "Mg2": {"Vzz_1e21_V_per_m2": 0.67, "asymmetry": 0.65, "Vzz_axis": "at 85° to its shortest bond (to Mg)", "isotope": "25Mg", "quadrupole_coupling_size_MHz": 3.24, "highest_NQR_line_MHz": 0.91}, "Mg3": {"Vzz_1e21_V_per_m2": -0.87, "asymmetry": 0.99, "isotope": "25Mg", "quadrupole_coupling_size_MHz": 4.18, "highest_NQR_line_MHz": 1.11}, "Mg4": {"Vzz_1e21_V_per_m2": -0.53, "asymmetry": 0.8, "Vzz_axis": "at 12° to its shortest bond (to Pd)", "isotope": "25Mg", "quadrupole_coupling_size_MHz": 2.53, "highest_NQR_line_MHz": 0.692}, "Pd": {"Vzz_1e21_V_per_m2": -2.21, "asymmetry": 0.23, "isotope": "105Pd", "quadrupole_coupling_size_MHz": 35.2, "highest_NQR_line_MHz": 10.4}}}, "structure": {"cell": {"a": 5.682, "b": 14.29, "c": 7.597, "beta": 110.87}, "sites": [["Y", "2a", 0, 0, 0], ["Mg", "2c", 0, 0, 0.5], ["Mg", "4e", 0.25, 0.25, 0], ["Mg", "8j", 0.0961, 0.3978, 0.2181], ["Mg", "8j", 0.1903, 0.1683, 0.359], ["Pd", "2d", 0, 0.5, 0.5]], "relaxed_in": "r²SCAN", "starting_structure": "a calculated one from the Alexandria database"}, "ground_state": {"method": "r²SCAN", "program": "our DFT code", "energy_above_hull_meV_per_atom": 20, "magnetic_order": "none"}, "notes_on_the_results": {"notes": ["At Y and Pd, a coarser mesh of k-points may change the gradient by up to a quarter, or by 0.04 × 10²¹ V/m² where it is small.", "Where the asymmetry is near 1, Vzz's sign and axis say little."]}, "run_times": {"this_property": ["Our DFT code, r²SCAN single point with electric field gradients, 2 runs (13 atoms): 14 s (375 k-points) and 19 s (756 k-points) on 16 vCPUs (AMD EPYC)."]}}